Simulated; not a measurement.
{"formula": "Sc2MgTiO", "space_group": "P4/mmm", "property": "magnetic moments under pressure", "method": {"name": "r²SCAN, from cells of slightly less and more volume with the shape and atoms relaxed, at 0 K", "program": "dft", "known_error": "In our tests of r²SCAN on three strongly magnetic metals, the net moment's fall with pressure was within 12% of the measured one in two of them, but three times too small in YFe₂, and in 29 crystals whose d ln m/d ln V was 1 or more, another meta-GGA found no magnetic order in half, and typically differed by a factor of two in the rest."}, "notes": ["The remaining notes are on the crystal's structure and ground state.", "r²SCAN can give a metal moments that are too large, or that the real one lacks, and can choose the wrong order."], "structure": {"cell": {"a": 4.429, "c": 4.308}, "sites": [["Sc", "2e", 0, 0.5, 0.5], ["Mg", "1a", 0, 0, 0], ["Ti", "1c", 0.5, 0.5, 0], ["O", "1d", 0.5, 0.5, 0.5]], "relaxed_in": "r²SCAN", "starting_structure": "a calculated one from the Alexandria database"}, "values": {"log_moment_slope_with_log_volume": 2.04, "hydrostatic_bulk_modulus_GPa": 94.7}, "ground_state": {"method": "r²SCAN", "program": "dft", "energy_above_hull_meV_per_atom": 88, "magnetic_order": "antiferromagnetic"}, "notes_on_the_results": {"notes": ["With 2% less and more volume (steps of 0.02 in ln V), and the shape and atoms relaxed, in the same magnetic order, the pressure changes by +1.98 and −1.81 GPa, which is a bulk modulus of 94.7 GPa. Each 1% of volume changes a by 0.28% and c by 0.44%.", "The integral of the spin density's size, which is 0.36 μB per atom, changes by −4.20% when squeezed and by +3.95% when stretched, so d ln m/d ln V is 2.04."]}, "run_times": {"this_property": ["r²SCAN relaxation in a fixed cell, 7 runs (10 atoms, 8×8×8 k-mesh, spin-polarised, 1 step): 5 to 22 s each on 16 vCPUs, summing to 1.8 min."]}}